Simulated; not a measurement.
{"formula": "Co5Al6", "space_group": "Immm", "property": "magnetic moments under pressure", "method": {"name": "r²SCAN, from cells of slightly less and more volume with the shape and atoms relaxed, at 0 K", "program": "dft", "known_error": "In our tests of r²SCAN on three strongly magnetic metals, the net moment's fall with pressure was within 12% of the measured one in two of them, but three times too small in YFe₂, and in 29 crystals whose d ln m/d ln V was 1 or more, another meta-GGA found no magnetic order in half, and typically differed by a factor of two in the rest."}, "notes": ["The remaining notes are on the crystal's structure and ground state.", "r²SCAN puts the magnetic metals Cr, Fe and Co too low in energy beside many of their compounds, so one that has been made can seem unstable, most of all where that element is among its competing phases."], "caution": "The crystal's structure or ground state is in some doubt; see the notes after the results.", "values": {"log_moment_slope_with_log_volume": 12.7, "hydrostatic_bulk_modulus_GPa": 150}, "structure": {"cell": {"a": 4.013, "b": 5.568, "c": 12.006}, "sites": [["Co", "2a", 0, 0, 0], ["Co", "4i", 0, 0, 0.3281], ["Co", "4j", 0.5, 0, 0.1626], ["Al", "4h", 0, 0.238, 0.5], ["Al", "8l", 0, 0.2557, 0.1639]], "relaxed_in": "r²SCAN", "starting_structure": "a calculated one from the Alexandria database"}, "ground_state": {"method": "r²SCAN", "program": "dft", "energy_above_hull_meV_per_atom": 47, "magnetic_order": "antiferromagnetic", "kind_of_order_is_decided_in_this_method": false}, "notes_on_the_results": {"notes": ["With 2% less and more volume (steps of 0.02 in ln V), and the shape and atoms relaxed, in the same magnetic order, the pressure changes by +3.14 and −2.84 GPa, which is a bulk modulus of 150 GPa. Each 1% of volume changes a by 0.35%, b by 0.30% and c by 0.35%.", "The integral of the spin density's size, which is 0.23 μB per atom, changes by −27.09% when squeezed and by +23.60% when stretched, so d ln m/d ln V is 12.67.", "The remaining notes are on the crystal's structure and ground state.", "The magnetic order is undecided, since the lowest states are too close to rank with confidence. DFT often gives a metal weak moments that the real one lacks, so this one's may not be real."]}, "run_times": {"this_property": ["r²SCAN relaxation in a fixed cell, 11 runs (22 atoms, 405 k-points, spin-polarised): from 40 s (1 step) to 85 s (4 steps) on 16 vCPUs (AMD EPYC), summing to 11 min."]}}